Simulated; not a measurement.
{"formula": "Sc4Ru7As6", "space_group": "Im-3m", "property": "magnetic ordering temperature, exchange couplings and magnons", "method": {"name": "r²SCAN linear response, with a classical Monte Carlo", "program": "The DFT code and UppASD 6.0.2"}, "notes": ["The spins are turned slightly, with all the electrons free to relax, and the energy is mapped on E = −Σ J e·e over pairs of unit vectors, so a positive J favours parallel spins.", "The Curie–Weiss temperature is much rougher than an ordering temperature, and can have the wrong sign where couplings compete.", "A coupling's neighbours are the number of such pairs that an atom of its first site has, on average.", "An element's sites are numbered as they come in the structure."], "caution": "Some of these results are doubtful; see the notes after them.", "values": {"curie_temperature_K": 12, "mean_field_temperature_K": 17, "curie_weiss_temperature_K": 17, "model_keeps_the_order": true, "magnon_bandwidth_meV": 119, "mean_spins_with_what_they_induce_μB": {"Ru2": 0.1}, "chief_couplings": [{"pair": "Ru2–Ru2", "distance_Å": 2.86, "neighbours": 4, "J_meV": 0.59}, {"pair": "Ru2–Ru2", "distance_Å": 4.05, "neighbours": 2, "J_meV": 0.47}, {"pair": "Ru2–Ru2", "distance_Å": 4.96, "neighbours": 8, "J_meV": 0.24}, {"pair": "Ru2–Ru2", "distance_Å": 5.73, "neighbours": 4, "J_meV": 0.04}, {"pair": "Ru2–Ru2", "distance_Å": 7.02, "neighbours": 8, "J_meV": -0.05}, {"pair": "Ru2–Ru2", "distance_Å": 8.1, "neighbours": 2, "J_meV": -0.07}, {"pair": "Ru2–Ru2", "distance_Å": 8.1, "neighbours": 4, "J_meV": -0.02}]}, "structure": {"cell": {"a": 8.101}, "sites": [["Sc", "8c", 0.25, 0.25, 0.25], ["Ru", "2a", 0, 0, 0], ["Ru", "12d", 0.25, 0, 0.5], ["As", "12e", 0.3121, 0, 0]], "relaxed_in": "r²SCAN", "starting_structure": "a calculated one from the Alexandria database"}, "ground_state": {"method": "r²SCAN", "program": "dft", "energy_above_hull_meV_per_atom": 0, "magnetic_order": "ferromagnetic", "kind_of_order_is_decided_in_this_method": false}, "notes_on_the_results": {"notes": ["No d or f shell in it has a moment of over 0.25 μB, so the model takes the atoms with the largest moments for its spins. Such moments needn't act as rigid spins, so its temperatures may be far off.", "In this calculation it is a metal.", "All of one atom's couplings add up to: Ru2 +4.43 meV. The model fades them out between 12 and 24 Å, and each sum is of the faded ones, though the chief couplings are given whole.", "In the model this order is stable against every small turn, so no spiral, canting or other order lies lower.", "Moments this small change their size as they turn, which the model leaves out, so the temperatures may be wrong by a factor of two or more.", "The magnons are from linear spin-wave theory without anisotropy, and the stiffness D of ħω = Dq² is 104 meV Å². That is an exchange stiffness A of 0.10 pJ/m. But the long waves depend too much on distant couplings for that to be given as a value. The higher magnons would be broadened by the electrons' spin flips. The model holds these small moments at a fixed size, so its magnons may be far off.", "The response is on a k-mesh of 343 points, with a smearing of 0.1 eV.", "A metal's distant couplings converge slowly. In our test on 142 metals of up to 16 atoms, by the force theorem, a k-mesh 1.5 times as fine, with the couplings faded out by 36 Å, changed the mean-field temperature by a median 1%. It changed those stiffnesses and magnon speeds that we would give as values by a median 3%, and one in ten by over 14%, and it reversed the order's stability against small turns in 9 of the metals.", "The remaining notes are on the crystal's structure and ground state.", "The magnetic order is undecided, since the lowest states are too close to rank with confidence. DFT often gives a metal weak moments that the real one lacks, so this one's may not be real."]}, "run_times": {"this_property": ["r²SCAN single point (17 atoms, 4×4×4 k-mesh, spin-polarised, light settings): 9 s on 4 vCPUs (AMD EPYC).", "r²SCAN single point with exchange couplings (17 atoms, 7×7×7 k-mesh, spin-polarised): 10 min on 16 vCPUs (Intel Xeon).", "UppASD, classical Heisenberg Monte Carlo temperature scan with the model's ground state and spin waves (6 spins and 3,966 couplings per cell, supercells of some thousands of spins): 6.1 min on 2 vCPUs (AMD EPYC).", "Together these used 2.9 vCPU-hours."]}}